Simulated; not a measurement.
{"formula": "CeBr3F", "space_group": "Pmma", "property": "refractive index and optical absorption", "method": {"name": "r²SCAN+rVV10 by independent particles, moved to HSE06's gap, without excitons, local fields, phonons or spin–orbit coupling", "program": "dft", "known_error": "In our tests on 54 crystals with direct gaps over 1.2 eV, it missed the refractive index measured below the gap by 3% on average, while Abbe numbers were about a quarter too high, and absorption near the edge was often only half the measured."}, "notes": ["The onsets share the error of HSE06's gap. In our three tests on gaps that end in an empty f level, HSE06 without spin–orbit coupling lay 0 to 1.1 eV above the measured optical gap.", "Coordinates of k are in the reciprocal axes of the conventional cell."], "caution": "Some of these results are doubtful; see the notes after them.", "values": {"refractive_index_at_long_wavelengths": 2.45, "electronic_permittivity": 6.0, "refractive_index_at_589_nm": 3.09, "refractive_index_at_589_nm_by_polarisation": {"along a": 3.02, "along b": 2.55, "along c": 3.67}, "birefringence_at_long_wavelengths": 0.405, "birefringence_at_589_nm": 1.12, "abbe_number": null, "onset_of_direct_absorption_at_1_per_μm_eV": 1.64, "onset_above_band_gap_eV": 0.1, "onset_of_direct_absorption_at_10_per_μm_eV": 1.86, "direct_absorption_at_589_nm_per_μm": 29, "efficiency_of_an_ideal_solar_cell_0.5_μm_thick_by_direct_absorption_percent": 27.9}, "structure": {"cell": {"a": 8.907, "b": 4.121, "c": 7.272}, "sites": [["Ce", "2e", 0.25, 0, 0.1117], ["Br", "2f", 0.25, 0.5, 0.4052], ["Br", "4i", 0.0531, 0, 0.771], ["F", "2f", 0.25, 0.5, 0.9938]], "relaxed_in": "r²SCAN+rVV10", "starting_structure": "a calculated one from the Alexandria database"}, "ground_state": {"method": "r²SCAN+rVV10", "program": "dft", "energy_above_hull_meV_per_atom": 28, "magnetic_order": "none"}, "notes_on_the_results": {"notes": ["Every transition is moved up by 0.85 eV, which makes the least direct gap 1.55 eV, as in HSE06. That is also its band gap, to within 0.02 eV.", "The transition across r²SCAN+rVV10's least direct gap, at a point near k = (0, 0.32, 0.5), is forbidden or nearly so: its Kane energy 2|p|²/m is under 0.01 eV. No transition at that point up to 3.0 eV higher has a mean Kane energy of 1 eV.", "Some polarisation reaches 1 per μm at 1.61 eV, and at 1.74 eV all of them do, a spread of 0.12 eV. By axis, it is first reached at 1.61 eV along a, 1.74 eV along b and 1.72 eV along c.", "Up to 9 eV, the mean ε₂, smoothed by 0.1 eV, has peaks of 8.6 at 2.2 eV and 4.6 at 7.8 eV.", "Light of 589 nm lies above the direct gap, so the index there is the real part of a complex one, which we haven't tested and which can change fast with the wavelength. The mean index doesn't rise from 656 nm to 486, where it is 3.57 and 2.13, so it has no Abbe number.", "Sunlight (AM1.5G) offers 27.5 mA/cm² above the band gap of 1.54 eV, of which a film 500 nm thick on a mirror, with no reflection at its front, absorbs 24.3. With only the radiative loss of a perfect absorber with that gap, a film's efficiency would be 27.9%. That is as uncertain as the absorption near the edge.", "The shift exceeds the gap that it corrects, so the strength of the absorption near the edge is uncertain. Local fields would lower the index and the absorption most for light polarised perpendicular to its layers. In our tests on four layered semiconductors, that index less the one within the layers was 0.2 to 0.6 too high, so a large birefringence may be half the real one, and a small one many times too small or of the wrong sign. r²SCAN+rVV10 misplaces the f levels of Ce, so the transitions from or to them are unreliable.", "Spin–orbit coupling, which is left out, narrows the band gap by 0.06 eV, and may move the onsets by as much.", "The remaining notes are on the crystal's structure and ground state.", "The crystal's relaxation began in space group P2_1/m with 10 atoms in the primitive cell, and ended within 0.03 Å of the higher symmetry of space group Pmma.", "At its size, the gap in r²SCAN+rVV10 is typically 20 to 40% too narrow, by our tests, and can be under half the real one."]}, "run_times": {"this_property": ["HSE06 single point with band energies (10 atoms, 72 k-points, bands at 7 k-points): 2.1 min on 16 vCPUs (AMD EPYC).", "r²SCAN+rVV10 single point with independent-particle optics (10 atoms, 126 k-points, 63-point k-mesh for the optics, 113 bands, k·p interpolation between the k-points): 90 s on 4 vCPUs (Intel Xeon).", "r²SCAN+rVV10 single point with independent-particle optics (10 atoms, 126 k-points, 1 k-point for the optics, 40 empty bands): 81 s on 4 vCPUs (Intel Xeon).", "Together these used 45 vCPU-minutes."]}}